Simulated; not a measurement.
{"material": "P6₃/mmc Ti₃Al(0001) on Pbam Ru₅Si₃(100)", "family": "joints between two conductors", "design": {"substrate": "Ru5Si3", "film": "Ti3Al", "fit": 1}, "method": "One abrupt interface between two stoichiometric slabs in vacuum, at 0 K, with the film strained to the substrate. Indices are on the axes of each space group's standard setting. Each crystal was relaxed beforehand in r²SCAN+rVV10 in VASP. The learned potential PET-MAD ranked its faces and endings, and with D3 chose the arrangement, and but for magnetic metals and some other magnets set the film's thinning and inner displacements and each slab's far face, which DFT holds as they are. r²SCAN+rVV10 in our DFT code (PAW, 480 eV, dipole correction) relaxed up to 6 Å on each side of the interface, and the same atoms of each slab alone, for up to three pairs of endings. The values are those of the pair with the highest work of separation less the cost of its two cuts, which is the potential's less what the bare slabs gain in DFT.", "check_against_measurements": {"summary": "The works were compared with published values for 30 pairs. The 6 pairs of solid elements, whose values rest on estimated surface energies, were 0.27 J/m² off (root mean square), but the 24 of a metal on a carbide, nitride or boride, mostly measured as liquid drops and then raised by 28% (the median by which the solid metals' calculated surface energies exceed their liquids' measured surface tensions), were 1.3 J/m² too high on average, and their differences hardly beat predicting none (1.15 against 1.26 J/m²). The work functions of 41 faces, nearly all of elements, were 0.31 eV off, and 0.11 eV too low on average. Works between other compounds, and the distance, are unchecked. About a fifth of the library was added after this comparison: most of its magnets, ordered alloys and semimetals, every crystal of over 24 atoms, and those with Pr, Nd or a noble gas.", "properties": {"work of separation": {"bar": "missed, with an error in a change of 1.18 J/m², against a bar of 0.45 and 1.44 for predicting no change", "least_change_taken_as_resolved": "1.45 J/m²"}, "contact potential": {"bar": "missed, with an error in a change of 0.41 eV, against a bar of 0.30 and 0.82 for predicting no change", "least_change_taken_as_resolved": "0.45 eV"}}}, "warnings": ["Nothing tests how far the two crystals would react in time, or whether this interface could be grown. Other faces, endings or oxygen contents can give very different values."], "substrate": {"formula": "Ru5Si3", "space_group": "Pbam", "lattice_lengths_A": [5.232, 9.775, 4.016], "face": "(100)", "cells_in_the_ending": 1, "outer_planes_before_relaxing": "Ru₂Si, Ru₂Si at 1.1 Å, RuSi at 1.9 Å, Ru₂Si at 2.7 Å", "on_the_relaxed_bare_face": "each element's outermost atom lies at a depth of 0.0 Å for Ru and 0.1 Å for Si", "bare_work_function_eV": 4.61}, "film": {"formula": "Ti3Al", "space_group": "P6_3/mmc", "lattice_lengths_A": [5.74, 5.74, 4.624], "face": "(0001)", "cells_in_the_ending": 1, "outer_planes_before_relaxing": "Ti₃Al, Ti₃Al at 2.3 Å", "on_the_relaxed_bare_face": "each element's outermost atom lies at a depth of 0.0 Å for Al and 0.1 Å for Ti", "note": "The lattice lengths are the unstrained crystal's, and the bare levels the strained film's.", "bare_work_function_eV": 4.31}, "fit": "4 cells of Ti₃Al(0001) on 3 of Ru₅Si₃(100), with [1-100] along [010], in 117.8 Å² and 200 atoms; the film is strained by +4.9% and −1.7% in the plane and −1.0% along its normal", "values": {"work_of_separation_J_per_m2": 5.16, "shortest_distance_across_A": 2.3, "contact_potential_eV": -0.3}, "standard_errors": {}, "definitions": {"work_of_separation_J_per_m2": "The energy to part the interface into two relaxed slabs, with the film still strained.", "shortest_distance_across_A": "The shortest distance between an atom of the substrate and one of the film.", "contact_potential_eV": "The film's work function less the substrate's, on the bare faces that join."}, "search": ["the learned potential PET-MAD, with D3's dispersion, relaxed 48 placings of 3 pairs of endings, and has a work of separation of 5.32 J/m² for this one", "Ru₅Si₃ ends, before relaxing and in one cell of its face, in Ru₂Si, Ru₂Si at 1.1 Å, RuSi at 1.9 Å, Ru₂Si at 2.7 Å", "Ti₃Al ends, before relaxing and in one cell of its face, in Ti₃Al, Ti₃Al at 2.3 Å"], "other_endings": ["in the same DFT with Ru₅Si₃ ending in RuSi, Ru₂Si at 0.8 Å, Ru₂Si at 1.8 Å, RuSi at 2.6 Å, which ranks 0.33 J/m² behind: contact potential −0.32 eV and work of separation 4.81 J/m², with a bare work function of 4.63 eV for Ru₅Si₃ and Ti–Ru nearest across (its joined cell's furthest atom, of Ru, moved 0.87 Å)", "in the same DFT with Ru₅Si₃ ending in Ru₂Si, RuSi at 0.9 Å, Ru₂Si at 1.7 Å, Ru₂Si at 2.7 Å, which ranks 0.36 J/m² behind: contact potential −0.25 eV and work of separation 4.83 J/m², with a bare work function of 4.56 eV for Ru₅Si₃ and Ti–Ru nearest across (its joined cell's furthest atom, of Ti, moved 1.33 Å; less sure, for a rearranged joined cell)"], "bonding": "shortest distance across 2.30 Å (Ti–Ru, the film's atom first); contacts within 1.17 times their covalent radii and 0.7 Å of both atoms' shortest: Ti–Ru 22.1 per nm² at 2.30–3.05 Å, Al–Ru 6.8 per nm² at 2.46–2.94 Å, Ti–Si 11.9 per nm² at 2.46–3.10 Å, Al–Si 0.8 per nm² at 2.50 Å", "structure": {"cell_A": [[0.0, 9.775, 0.0], [-12.049, 0.0, 0.0], [0.0, 0.0, 35.84]], "symbols": "Ru Si Si Ru Ru Ru Ru Si Ru Si Si Ru Ru Ru Ru Si Ru Si Si Ru Ru Ru Ru Si Ru Si Si Ru Ru Ru Ru Si Ru Si Si Ru Ru Ru Ru Si Ru Si Si Ru Ru Ru Ru Si Ru Si Si Ru Ru Ru Ru Si Ru Si Si Ru Ru Ru Ru Si Ru Si Si Ru Ru Ru Ru Si Ru Si Si Ru Ru Ru Ru Si Ru Si Si Ru Ru Ru Ru Si Ru Si Si Ru Ru Ru Ru Si Ru Si Si Ru Ru Ru Ru Si Ru Si Si Ru Ru Ru Ru Si Ru Si Si Ru Ru Ru Ru Si Ti Ti Ti Al Ti Ti Ti Al Ti Ti Ti Al Ti Ti Ti Al Ti Ti Ti Al Ti Ti Ti Al Ti Ti Ti Al Ti Ti Ti Al Ti Ti Ti Al Ti Ti Ti Al Ti Ti Ti Al Ti Ti Ti Al Ti Ti Ti Al Ti Ti Ti Al Ti Ti Ti Al Ti Ti Ti Al Ti Ti Ti Al Ti Ti Ti Al Ti Ti Ti Al Ti Ti Ti Al", "substrate_atoms": 120, "positions_from_the_learned_potential_A": [[-8.03, 4.78, 6.58], [-8.03, 9.69, 6.51], [-6.02, 6.17, 7.13], [-8.03, 2.2, 7.11], [-6.02, 8.83, 7.25], [-6.02, 3.7, 7.93], [-8.03, 7.21, 8.02], [-6.02, 1.31, 8.27], [-8.03, 0.0, 9.0], [-8.03, 4.93, 8.91], [-6.02, 8.44, 9.64], [-8.03, 2.69, 9.69], [-6.02, 5.91, 9.69], [-6.02, 1.12, 10.66], [-8.03, 7.55, 10.66], [-6.02, 3.58, 10.79], [-8.03, 4.89, 11.48], [-8.03, 0.0, 11.48], [-6.02, 6.22, 12.16], [-8.03, 2.22, 12.31], [-6.02, 8.71, 12.35], [-6.02, 3.82, 13.23], [-8.03, 7.11, 13.27], [-6.03, 1.34, 13.44], [-8.0, 0.01, 14.11], [-8.02, 4.9, 14.09], [-5.98, 8.46, 14.79], [-7.97, 2.66, 14.92], [-6.0, 6.04, 14.92], [-5.92, 0.94, 15.93], [-7.99, 7.64, 15.97], [-6.0, 3.54, 15.85], [-8.05, 4.95, 16.65], [-8.01, 0.1, 16.84], [-6.1, 6.32, 17.27], [-8.19, 2.5, 17.65], [-6.03, 8.67, 17.94], [-5.94, 4.07, 18.3], [-8.1, 7.1, 18.64], [-6.19, 1.42, 18.2], [-4.01, 4.78, 6.58], [-4.01, 9.69, 6.51], [-2.0, 6.17, 7.13], [-4.02, 2.2, 7.11], [-2.01, 8.83, 7.25], [-2.01, 3.7, 7.93], [-4.01, 7.21, 8.02], [-2.01, 1.31, 8.27], [-4.02, 0.0, 9.0], [-4.01, 4.93, 8.91], [-2.01, 8.44, 9.64], [-4.01, 2.69, 9.69], [-2.01, 5.91, 9.69], [-2.01, 1.12, 10.66], [-4.01, 7.55, 10.66], [-2.01, 3.58, 10.79], [-4.02, 4.89, 11.48], [-4.02, 0.0, 11.48], [-2.01, 6.22, 12.16], [-4.02, 2.22, 12.31], [-2.01, 8.71, 12.35], [-2.01, 3.82, 13.23], [-4.02, 7.11, 13.27], [-2.0, 1.33, 13.46], [-4.04, 9.77, 14.01], [-4.03, 4.85, 14.0], [-2.04, 8.43, 14.74], [-4.02, 2.56, 14.86], [-2.04, 6.04, 14.81], [-2.15, 0.82, 15.93], [-3.97, 7.68, 16.06], [-2.03, 3.38, 15.91], [-3.97, 4.78, 16.4], [-3.94, 9.65, 17.68], [-1.93, 6.35, 17.13], [-3.93, 2.25, 17.7], [-1.87, 8.59, 18.03], [-1.92, 4.2, 18.28], [-3.97, 6.32, 18.47], [-1.79, 1.31, 18.21], [-12.05, 4.78, 6.58], [-12.05, 9.69, 6.51], [-10.04, 6.17, 7.13], [-0.0, 2.2, 7.11], [-10.04, 8.83, 7.25], [-10.04, 3.7, 7.93], [-12.05, 7.21, 8.02], [-10.04, 1.31, 8.27], [-0.0, 0.0, 9.0], [-12.05, 4.93, 8.91], [-10.04, 8.44, 9.64], [-12.05, 2.69, 9.69], [-10.04, 5.91, 9.69], [-10.04, 1.12, 10.66], [-12.05, 7.55, 10.66], [-10.04, 3.58, 10.79], [0.0, 4.89, 11.48], [0.0, 0.0, 11.48], [-10.04, 6.22, 12.16], [0.0, 2.22, 12.31], [-10.04, 8.71, 12.35], [-10.04, 3.82, 13.23], [0.0, 7.11, 13.27], [-10.04, 1.3, 13.34], [-0.0, 9.75, 14.12], [-12.05, 4.88, 14.0], [-10.02, 8.49, 14.79], [-0.05, 2.61, 14.82], [-10.03, 6.05, 14.88], [-10.02, 1.09, 15.79], [-0.02, 7.56, 15.93], [-10.03, 3.6, 15.81], [-0.07, 4.86, 16.39], [-0.03, 0.03, 16.74], [-9.98, 6.32, 17.21], [-12.01, 2.38, 17.4], [-10.09, 8.71, 17.61], [-10.36, 4.18, 18.27], [-11.94, 6.68, 18.53], [-10.1, 1.31, 18.16], [-11.54, 5.4, 29.23], [-0.88, 3.05, 29.21], [-2.27, 5.4, 29.23], [-9.92, 3.03, 29.33], [-11.35, 2.28, 27.02], [-9.91, 4.75, 27.05], [-8.47, 2.28, 27.03], [-0.88, 4.66, 26.97], [-11.48, 5.42, 24.72], [-0.88, 2.98, 24.72], [-2.33, 5.43, 24.72], [-9.91, 3.04, 24.72], [-11.41, 2.27, 22.46], [-9.78, 4.65, 22.43], [-8.43, 2.22, 22.51], [-0.89, 4.66, 22.48], [-11.37, 5.14, 20.28], [-0.86, 2.87, 20.1], [-2.28, 5.54, 20.23], [-9.86, 2.64, 20.27], [-5.52, 5.4, 29.23], [-6.91, 3.05, 29.21], [-8.29, 5.4, 29.23], [-3.89, 3.03, 29.33], [-5.33, 2.28, 27.02], [-3.88, 4.75, 27.05], [-2.45, 2.28, 27.03], [-6.9, 4.66, 26.97], [-5.45, 5.42, 24.72], [-6.9, 2.98, 24.72], [-8.35, 5.43, 24.72], [-3.89, 3.04, 24.72], [-5.26, 2.32, 22.48], [-3.95, 4.78, 22.48], [-2.48, 2.36, 22.46], [-6.91, 4.67, 22.43], [-5.58, 5.57, 20.17], [-6.86, 2.81, 20.28], [-8.39, 4.96, 19.57], [-3.88, 3.24, 20.04], [-2.51, 0.51, 29.23], [-3.89, 7.94, 29.21], [-5.28, 0.51, 29.23], [-0.88, 7.91, 29.33], [-2.32, 7.17, 27.02], [-0.87, 9.64, 27.05], [-11.48, 7.17, 27.03], [-3.89, 9.55, 26.97], [-2.44, 0.54, 24.72], [-3.89, 7.87, 24.72], [-5.34, 0.54, 24.72], [-0.88, 7.93, 24.72], [-2.36, 7.21, 22.53], [-0.82, 9.64, 22.46], [-11.48, 7.13, 22.47], [-3.89, 9.56, 22.53], [-2.52, 0.59, 20.39], [-3.85, 8.0, 20.1], [-5.23, 0.62, 20.31], [-1.04, 7.94, 20.35], [-8.53, 0.51, 29.23], [-9.92, 7.94, 29.21], [-11.3, 0.51, 29.23], [-6.91, 7.91, 29.33], [-8.34, 7.17, 27.02], [-6.9, 9.64, 27.05], [-5.46, 7.17, 27.03], [-9.91, 9.55, 26.97], [-8.46, 0.54, 24.72], [-9.91, 7.87, 24.72], [-11.36, 0.54, 24.72], [-6.9, 7.93, 24.72], [-8.31, 7.12, 22.3], [-6.94, 9.69, 22.45], [-5.41, 7.22, 22.52], [-9.91, 9.54, 22.23], [-8.3, 0.26, 19.69], [-10.05, 7.64, 19.97], [-11.65, 0.3, 19.79], [-6.64, 8.06, 20.34]], "relaxed_positions_A": [[-8.03, 4.78, 6.58], [-8.03, 9.69, 6.51], [-6.02, 6.17, 7.13], [-8.03, 2.2, 7.11], [-6.02, 8.83, 7.25], [-6.02, 3.7, 7.93], [-8.03, 7.21, 8.02], [-6.02, 1.31, 8.27], [-8.03, 0.0, 9.0], [-8.03, 4.93, 8.91], [-6.02, 8.44, 9.64], [-8.03, 2.69, 9.69], [-6.02, 5.91, 9.69], [-6.02, 1.12, 10.66], [-8.03, 7.55, 10.66], [-6.02, 3.58, 10.79], [-8.03, 4.89, 11.48], [-8.03, 0.0, 11.48], [-6.02, 6.22, 12.16], [-8.03, 2.22, 12.31], [-6.02, 8.71, 12.35], [-6.02, 3.82, 13.23], [-8.03, 7.11, 13.27], [-6.04, 1.35, 13.46], [-8.01, -0.01, 14.11], [-8.02, 4.87, 14.1], [-5.99, 8.41, 14.73], [-7.96, 2.62, 14.97], [-6.0, 6.01, 14.9], [-5.89, 0.84, 15.94], [-8.01, 7.59, 15.97], [-5.97, 3.48, 15.95], [-8.05, 4.91, 16.62], [-8.01, 0.06, 16.82], [-6.01, 6.38, 17.21], [-8.22, 2.47, 17.7], [-6.11, 8.66, 18.03], [-6.03, 4.2, 18.37], [-8.07, 6.89, 18.66], [-6.21, 1.44, 18.22], [-4.01, 4.78, 6.58], [-4.01, 9.69, 6.51], [-2.0, 6.17, 7.13], [-4.02, 2.2, 7.11], [-2.01, 8.83, 7.25], [-2.01, 3.7, 7.93], [-4.01, 7.21, 8.02], [-2.01, 1.31, 8.27], [-4.02, 0.0, 9.0], [-4.01, 4.93, 8.91], [-2.01, 8.44, 9.64], [-4.01, 2.69, 9.69], [-2.01, 5.91, 9.69], [-2.01, 1.12, 10.66], [-4.01, 7.55, 10.66], [-2.01, 3.58, 10.79], [-4.02, 4.89, 11.48], [-4.02, 0.0, 11.48], [-2.01, 6.22, 12.16], [-4.02, 2.22, 12.31], [-2.01, 8.71, 12.35], [-2.01, 3.82, 13.23], [-4.02, 7.11, 13.27], [-2.0, 1.34, 13.47], [-4.02, 9.78, 14.0], [-4.02, 4.84, 14.01], [-2.04, 8.42, 14.72], [-4.02, 2.58, 14.89], [-2.04, 6.04, 14.84], [-2.14, 0.81, 15.96], [-4.0, 7.71, 16.11], [-2.05, 3.39, 15.97], [-3.99, 4.83, 16.43], [-3.97, 9.66, 17.74], [-1.97, 6.37, 17.17], [-4.02, 2.28, 17.71], [-1.84, 8.61, 18.07], [-1.89, 4.18, 18.37], [-3.96, 6.13, 18.66], [-1.85, 1.43, 18.24], [-12.05, 4.78, 6.58], [-12.05, 9.69, 6.51], [-10.04, 6.17, 7.13], [-0.0, 2.2, 7.11], [-10.04, 8.83, 7.25], [-10.04, 3.7, 7.93], [-12.05, 7.21, 8.02], [-10.04, 1.31, 8.27], [-0.0, 0.0, 9.0], [-12.05, 4.93, 8.91], [-10.04, 8.44, 9.64], [-12.05, 2.69, 9.69], [-10.04, 5.91, 9.69], [-10.04, 1.12, 10.66], [-12.05, 7.55, 10.66], [-10.04, 3.58, 10.79], [0.0, 4.89, 11.48], [0.0, 0.0, 11.48], [-10.04, 6.22, 12.16], [0.0, 2.22, 12.31], [-10.04, 8.71, 12.35], [-10.04, 3.82, 13.23], [0.0, 7.11, 13.27], [-10.04, 1.3, 13.38], [-0.01, 9.75, 14.12], [-12.06, 4.87, 14.03], [-10.03, 8.45, 14.75], [-0.05, 2.6, 14.88], [-10.04, 6.0, 14.86], [-10.03, 1.01, 15.86], [-0.01, 7.54, 15.95], [-10.05, 3.58, 15.86], [-0.08, 4.85, 16.46], [-0.02, -0.01, 16.78], [-10.04, 6.3, 17.18], [-11.95, 2.34, 17.48], [-10.04, 8.64, 17.73], [-10.39, 4.23, 18.41], [-11.96, 6.67, 18.63], [-10.07, 1.22, 18.23], [-11.59, 5.31, 29.32], [-0.93, 2.97, 29.29], [-2.31, 5.32, 29.31], [-9.96, 2.94, 29.42], [-11.4, 2.2, 27.11], [-9.95, 4.67, 27.14], [-8.52, 2.2, 27.11], [-0.92, 4.58, 27.05], [-11.52, 5.34, 24.8], [-0.92, 2.9, 24.8], [-2.37, 5.34, 24.8], [-9.96, 2.96, 24.8], [-11.43, 2.2, 22.58], [-9.83, 4.56, 22.52], [-8.49, 2.14, 22.61], [-0.93, 4.56, 22.6], [-11.46, 5.1, 20.41], [-0.83, 2.81, 20.18], [-2.3, 5.42, 20.39], [-9.92, 2.54, 20.35], [-5.56, 5.31, 29.32], [-6.95, 2.97, 29.29], [-8.34, 5.32, 29.31], [-3.94, 2.94, 29.42], [-5.38, 2.2, 27.11], [-3.93, 4.67, 27.14], [-2.49, 2.2, 27.11], [-6.94, 4.58, 27.05], [-5.5, 5.34, 24.8], [-6.94, 2.9, 24.8], [-8.39, 5.34, 24.8], [-3.93, 2.96, 24.8], [-5.29, 2.21, 22.53], [-3.98, 4.65, 22.58], [-2.52, 2.27, 22.53], [-6.97, 4.57, 22.54], [-5.59, 5.43, 20.37], [-6.87, 2.73, 20.37], [-8.38, 4.82, 19.77], [-3.9, 3.14, 20.09], [-2.55, 0.43, 29.32], [-3.94, 7.85, 29.29], [-5.32, 0.43, 29.31], [-0.93, 7.83, 29.42], [-2.36, 7.08, 27.11], [-0.92, 9.56, 27.14], [-11.53, 7.08, 27.11], [-3.93, 9.47, 27.05], [-2.48, 0.45, 24.8], [-3.93, 7.79, 24.8], [-5.38, 0.46, 24.8], [-0.92, 7.84, 24.8], [-2.42, 7.15, 22.6], [-0.86, 9.58, 22.52], [-11.52, 7.07, 22.51], [-3.94, 9.46, 22.59], [-2.55, 0.51, 20.41], [-3.9, 7.96, 20.04], [-5.29, 0.5, 20.33], [-1.11, 7.85, 20.43], [-8.58, 0.43, 29.32], [-9.96, 7.85, 29.29], [-11.35, 0.43, 29.31], [-6.95, 7.83, 29.42], [-8.39, 7.08, 27.11], [-6.94, 9.56, 27.14], [-5.5, 7.08, 27.11], [-9.96, 9.47, 27.05], [-8.51, 0.45, 24.8], [-9.96, 7.79, 24.8], [-11.41, 0.46, 24.8], [-6.94, 7.84, 24.8], [-8.35, 7.02, 22.38], [-6.98, 9.61, 22.5], [-5.43, 7.15, 22.6], [-9.94, 9.48, 22.3], [-8.19, 0.18, 19.65], [-10.01, 7.53, 20.03], [-11.82, 0.17, 19.62], [-6.7, 7.92, 20.42]], "largest_force_eV_per_A": 0.05}, "run_times": ["structure search with the learned potential PET-MAD and D3 (200 atoms): 613 s on 16 vCPUs (AMD EPYC).", "r²SCAN+rVV10 relaxation of a slab in our DFT code, 7 runs (80 to 200 atoms): 138 to 1,566 s each on 16 vCPUs (AMD EPYC).", "r²SCAN+rVV10 single point of a slab in our DFT code, 3 runs (200 atoms): 322 to 391 s each on 60 vCPUs (AMD EPYC).", "r²SCAN+rVV10 single point of a slab in our DFT code, 4 runs (80 to 120 atoms): 113 to 189 s each on 16 vCPUs (AMD EPYC, Intel Xeon)."]}